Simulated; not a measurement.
{"formula": "Mg14CoZn", "space_group": "Amm2", "property": "magnetic moments under pressure", "method": {"name": "r²SCAN, from cells of slightly less and more volume with the shape and atoms relaxed, at 0 K", "program": "dft", "known_error": "In our tests of r²SCAN on three strongly magnetic metals, the net moment's fall with pressure was within 12% of the measured one in two of them, but three times too small in YFe₂, and in 29 crystals whose d ln m/d ln V was 1 or more, another meta-GGA found no magnetic order in half, and typically differed by a factor of two in the rest."}, "notes": ["The remaining notes are on the crystal's structure and ground state.", "r²SCAN puts the magnetic metals Cr, Fe and Co too low in energy beside many of their compounds, so one that has been made can seem unstable, most of all where that element is among its competing phases.", "r²SCAN can give a metal moments that are too large, or that the real one lacks, and can choose the wrong order."], "caution": "The crystal's structure or ground state is in some doubt; see the notes after the results.", "values": {"log_moment_slope_with_log_volume": 0.35, "hydrostatic_bulk_modulus_GPa": 42.2}, "structure": {"cell": {"a": 9.903, "b": 6.333, "c": 10.658}, "sites": [["Mg", "2a", 0, 0, 0], ["Mg", "2a", 0, 0, 0.5], ["Mg", "4c", 0.2504, 0, 0.6717], ["Mg", "4c", 0.2552, 0, 0.1697], ["Mg", "4d", 0, 0.2492, 0.2541], ["Mg", "4e", 0.5, 0.2487, 0.2361], ["Mg", "8f", 0.2754, 0.2462, 0.9272], ["Co", "2b", 0.5, 0, 0.008], ["Zn", "2b", 0.5, 0, 0.5031]], "relaxed_in": "r²SCAN", "starting_structure": "a calculated one from the Alexandria database"}, "ground_state": {"method": "r²SCAN", "program": "dft", "energy_above_hull_meV_per_atom": 76, "magnetic_order": "ferromagnetic"}, "notes_on_the_results": {"notes": ["With 2% less and more volume (steps of 0.02 in ln V), and the shape and atoms relaxed, in the same magnetic order, the pressure changes by +0.88 and −0.81 GPa, which is a bulk modulus of 42.2 GPa. Each 1% of volume changes a by 0.33%, b by 0.34% and c by 0.33%.", "The integral of the spin density's size, which is 0.15 μB per atom, changes by −0.73% when squeezed and by +0.67% when stretched, so d ln m/d ln V is 0.35. The net moment changes by −0.025 and +0.023 μB per formula unit.", "The remaining notes are on the crystal's structure and ground state.", "Learned potentials relaxed some other structures of this formula and put them higher, and DFT didn't calculate them, so one may still be lower."]}, "run_times": {"this_property": ["r²SCAN relaxation in a fixed cell, 8 runs (16 atoms, 288 k-points, spin-polarised): from 27 s (1 step) to 5.4 min (3 steps) on 16 vCPUs, summing to 14 min."]}}